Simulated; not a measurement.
{"formula": "Li2MnSnS4", "space_group": "Pna2_1", "property": "electric field gradients and quadrupole couplings", "method": {"name": "r²SCAN", "program": "dft", "known_error": "In our tests on 74 crystals, none a known magnet or with a U, 83 quadrupole couplings lay typically 10% from the measured ones, but small ones can be far off, and in four salts with nearly degenerate d orbitals Fe's Mössbauer splittings were mostly 1.6 to 3 times too large."}, "notes": ["The gradients are for atoms at rest. Vzz is the tensor's principal value of largest size. A coupling is the size of eQVzz/h, for the isotope's tabulated quadrupole moment Q (Stone, IAEA, INDC(NDS)-0833, 2021). A site's number counts its element's sites in the structure's order.", "Spin–orbit coupling is left out, which can move the gradients at and beside Sn. In our tests it moved some heavy elements' by next to nothing, and Bi's in Bi₂Se₃ by over half.", "The gradients are those of the magnetic state, whose order, uneven filling of the orbitals or slight distortion can give a site a gradient or an asymmetry that the structure's symmetry forbids. Where it makes a site's atoms differ, the largest is given. An NQR line leaves out the hyperfine field of that order, which would split it.", "The remaining notes are on the crystal's structure and ground state.", "r²SCAN can choose the wrong magnetic order, or give one to a crystal that really has none."], "caution": "Some of these results are doubtful; see the notes after them.", "values": {"sites": {"Li1": {"Vzz_1e21_V_per_m2": 0.03, "asymmetry": 0.88, "isotope": "7Li", "quadrupole_coupling_size_MHz": 0.029, "highest_NQR_line_MHz": 0.016}, "Li2": {"Vzz_1e21_V_per_m2": -0.013, "asymmetry": 0.8, "isotope": "7Li", "quadrupole_coupling_size_MHz": 0.012, "highest_NQR_line_MHz": 0.007}, "Mn": {"Vzz_1e21_V_per_m2": -0.83, "asymmetry": 0.25, "Vzz_axis": "at 88° to its shortest bond (to S)", "isotope": "55Mn", "quadrupole_coupling_size_MHz": 6.63, "highest_NQR_line_MHz": 1.96}, "Sn": {"Vzz_1e21_V_per_m2": 0.88, "asymmetry": 0.39}, "S1": {"Vzz_1e21_V_per_m2": 13.6, "asymmetry": 0.29, "isotope": "33S", "quadrupole_coupling_size_MHz": 22.9, "highest_NQR_line_MHz": 11.6}, "S2": {"Vzz_1e21_V_per_m2": 13.6, "asymmetry": 0.33, "isotope": "33S", "quadrupole_coupling_size_MHz": 22.8, "highest_NQR_line_MHz": 11.6}, "S3": {"Vzz_1e21_V_per_m2": 13.6, "asymmetry": 0.32, "isotope": "33S", "quadrupole_coupling_size_MHz": 22.9, "highest_NQR_line_MHz": 11.6}, "S4": {"Vzz_1e21_V_per_m2": 13.5, "asymmetry": 0.35, "isotope": "33S", "quadrupole_coupling_size_MHz": 22.6, "highest_NQR_line_MHz": 11.5}}}, "structure": {"cell": {"a": 13.689, "b": 8.01, "c": 6.45}, "sites": [["Li", "4a", 0.0803, 0.2467, 0], ["Li", "4a", 0.1648, 0.9977, 0.4978], ["Mn", "4a", 0.1657, 0.4935, 0.4969], ["Sn", "4a", 0.0852, 0.7441, 0.9961], ["S", "4a", 0.0804, 0.2478, 0.6189], ["S", "4a", 0.0887, 0.7439, 0.6226], ["S", "4a", 0.1669, 0.4983, 0.1215], ["S", "4a", 0.1668, 0.9916, 0.1184]], "relaxed_in": "r²SCAN", "starting_structure": "a calculated one from the Materials Project"}, "ground_state": {"method": "r²SCAN", "program": "dft", "energy_above_hull_meV_per_atom": 0, "magnetic_order": "antiferromagnetic"}, "notes_on_the_results": {"notes": ["By Löwdin's projections, Mn's d orbitals hold 5.33 electrons, and dxy + dx²−y² − (dxz + dyz)/2 − dz² is −0.02, with z along the axis of Vzz. These counts move charge from anions to cations, so they compare only between sites with like neighbours, and to about 0.03 electron. A positive imbalance makes Vzz more positive, but uneven p orbitals, which aren't counted, often outweigh it.", "Where the asymmetry is near 1, Vzz's sign and axis say little.", "The remaining notes are on the crystal's structure and ground state.", "Without a U, the gap in r²SCAN of a compound with moments on an open d shell can be several times too narrow."]}, "run_times": {"this_property": ["r²SCAN single point with electric field gradients (32 atoms, 60 k-points, spin-polarised): 79 s on 16 vCPUs (AMD EPYC).", "r²SCAN single point (32 atoms, 60 k-points, spin-polarised): 92 s on 16 vCPUs (AMD EPYC).", "Together these used 46 vCPU-minutes."]}}